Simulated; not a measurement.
{"formula": "CaTiO3", "space_group": "Cmcm", "property": "elastic stiffness", "method": {"name": "r²SCAN, from the stresses under small strains with the atoms relaxed, at 0 K", "program": "dft", "known_error": "In our tests of r²SCAN on semiconductors and insulators without moments, the bulk modulus was typically 6% from the measured one (167 crystals), and the shear modulus 4%, mostly too high (57)."}, "notes": ["The remaining notes are on the crystal's structure and ground state.", "A real form can lie above another if it is made at high pressure or temperature. DFT can also misrank two forms, as r²SCAN puts rutile above anatase, and hcp Co above bcc.", "The gap in r²SCAN is typically 20 to 30% too narrow, by our tests."], "caution": "Some of these results are doubtful; see the notes after them.", "structure": {"cell": {"a": 7.6, "b": 7.676, "c": 7.667}, "sites": [["Ca", "4c", 0, 0.0099, 0.25], ["Ca", "4c", 0, 0.5148, 0.25], ["Ti", "8d", 0.25, 0.25, 0], ["O", "8e", 0.2054, 0, 0], ["O", "8f", 0, 0.2918, 0.0439], ["O", "8g", 0.2048, 0.7449, 0.25]], "relaxed_in": "r²SCAN", "starting_structure": "a calculated one from the Materials Project"}, "values": {"bulk_modulus_GPa": null, "shear_modulus_GPa": null, "young_modulus_GPa": null, "poisson_ratio": null, "elastically_stable": null, "elastic_constants_GPa": null, "density_g_per_cm3": 4.04}, "measured": ["Measured on CaTiO3 (orthorhombic perovskite, Pnma): density 4.03 g/cm³ (from X-ray cell).", "Measured on CaTiO3 (perovskite, Pnma): density 4 g/cm³ (specific gravity).", "Measured on CaTiO3 (perovskite, Pnma): density 4.03 g/cm³ (293 K)."], "ground_state": {"method": "r²SCAN", "program": "dft", "energy_above_hull_meV_per_atom": 12, "magnetic_order": "none"}, "notes_on_the_results": {"notes": ["A strain of about 1% moves atoms by up to 0.34 Å, and that cell ends about 11 meV per atom below the relaxed crystal. So the crystal is unstable, or only a small barrier keeps it from a lower structure, and there are no reliable elastic constants. Atoms of the site O3, counting that element's sites in the structure's order, move furthest, one of them roughly along b, under the strain ε₃ = −1%, ε₆ = +1.5% (x along a and y in the plane of a and b).", "A linear fit to the stresses all the same gives, in GPa, C₁₁ = 346, C₁₂ = 101, C₁₃ = 104, C₂₂ = 334, C₂₃ = 137, C₃₃ = 336, C₄₄ = 123, C₅₅ = 115, C₆₆ = −9.6 (atoms relaxed under strains of about 1%, x along a and y in the plane of a and b). By those the crystal would be mechanically unstable. These numbers may be far off, and don't count as results.", "That fit includes the lower structure's stress, so its numbers aren't this crystal's.", "The remaining notes are on the crystal's structure and ground state.", "The crystal lies 12 meV per atom above another structure of this formula, a measured one (COD 1567488) in space group Pnma."]}, "run_times": {"this_property": ["r²SCAN relaxation in a fixed cell for the elastic constants, 6 runs (20 atoms, 96 k-points): from 18 s (5 steps) to 51 s (6 steps) on 16 vCPUs (AMD EPYC), summing to 3.5 min."]}}